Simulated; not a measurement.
{"conductor": "OsAl (CsCl type)", "fault": "Os-rich antiphase boundary on (1 0 0), with the vector 1/2[1 -1 1]", "series": ["Planar faults in OsAl (CsCl type)", "The transition-metal-rich antiphase boundary on (1 0 0), with the vector 1/2[1 -1 1], in CsCl type conductors"], "method_of_the_energies": "Plane-wave PAW DFT in our DFT code, at 0 K, without vibrations or spin–orbit coupling. The periodic cell has 30 atoms, and two faults about 23 Å apart, which an inversion makes alike. r²SCAN relaxed its atoms (to 0.015 eV/Å, on a coarser mesh, and without the program's test for saddles) and its third vector. The energies are single points on a mesh of 1,344 k-points in the whole zone, in 2 layers along the normal, with a Gaussian smearing of 0.15 eV extrapolated to none, and with the search for lower electronic states on. Those in PBEsol and RPBE are on r²SCAN's structures, scaled evenly to each method's own bulk volume. The plane waves fade out smoothly around 540 eV in r²SCAN, 450 eV in PBEsol and 450 eV in RPBE. The fault's energy is the excess over the perfect crystal, on the same k-points in the plane, so that much of their error cancels. This fault is off the crystal's composition, so its energy depends on the chemical potential of Al. It's given at that of elemental Al, the highest possible, at which the compound needn't be stable. It falls by 1.78 J/m² for each eV by which that potential is lower.", "method_of_the_resistance": "Landauer transmission at zero bias between two semi-infinite perfect crystals, from plane-wave PAW DFT in our DFT code, in r²SCAN, PBEsol, LAK (the meta-GGA of Lebeda, Aschebrock and Kümmel) and PBEsol+SOC (with spin–orbit coupling), all on one structure. The junction's potential comes from a slab of 36 atoms, with about 15 Å or more of each crystal, k-points that span 38 Å or more, a Gaussian smearing of 0.1 eV and no search for lower electronic states. The program then solved that slab again with Fermi–Dirac occupations at 300 K, on k-points that it chose for an error of 2% in the resistance (676 inequivalent ones in r²SCAN, where the table of runs counts the first run's). Each crystal's potential comes from a bulk run of its own. The plane waves fade out smoothly around 540 eV in r²SCAN, 330 eV in PBEsol, 570 eV in LAK and 330 eV in PBEsol+SOC. The conductance per area, G, is averaged over the electrons' energies at 300 K, with the atoms at rest, and is summed over 1,068 inequivalent k-points in r²SCAN, which the program refined. With G₁ and G₂ the perfect crystals' ballistic conductances, the specific resistance is 1/G − (1/G₁ + 1/G₂)/2, a formula that takes the arriving electrons' directions to be randomised. 1 fΩ m² is 10⁻¹⁵ Ω m². The junction is one fault of the periodic cell, cut midway to the next on each side, and not relaxed again.", "structure_found_by": "The crystal above a plane was moved by the vector, which has a part along the normal, so that atomic layers are missing or doubled there. The plane's place was chosen to leave it Os-rich. r²SCAN relaxed that from a shaken start, in its smallest repeat. So it's the sharp fault, with no search for a wider or rebuilt one.", "tests": "For four faults in Cu, Ru and NiAl, a cell about 1.5 times as long, on finer meshes, changed the energy by under 1% and the resistance by under 3%. On 15 ordered grain boundaries in 11 conductors, 25 Å of each crystal in the slab changed the resistance by at most 0.5%. As a second code, SIESTA with TBtrans repeated 21 of our smaller general boundaries and faults in PBEsol, on the same structures and by the same formula. Of those, 9 had guests, and all were drawn at random. Our DFT code's whole resistance differed from SIESTA's by a median 0.9%, and by at most 19%.", "lab_check": "We found no usable measurement of the resistance of a boundary or fault in such a compound. On elemental metals' clean boundaries this method missed its lab check, as in earlier studies, since real polycrystals resisted up to several times as much. These energies haven't been compared with measurements.", "geometry": {"r²SCAN_lattice_constants_A": [2.998, 2.998, 2.998], "further_slide_as_it_relaxed_A": 0.0, "Al_atoms_beyond_the_formula's_per_nm2": -11.1}, "energy_at_the_chemical_potential_of_elemental_Al_J_m2": {"r²SCAN": 1.964, "PBEsol": 1.724, "RPBE": 1.677}, "resistance": {"r²SCAN": {"specific_resistance_fOhm_m2": 4.29, "conductance_per_fOhm_m2": 0.1966, "perfect_crystal's_ballistic_conductance_per_fOhm_m2": 1.26, "percent_of_channels_reflected": 84.4, "program's_estimate_of_the_k_sum's_error_in_the_conductance_percent": 1.7}, "PBEsol": {"specific_resistance_fOhm_m2": 4.05, "conductance_per_fOhm_m2": 0.2064, "perfect_crystal's_ballistic_conductance_per_fOhm_m2": 1.26, "percent_of_channels_reflected": 83.6, "program's_estimate_of_the_k_sum's_error_in_the_conductance_percent": 1.7}, "LAK": {"specific_resistance_fOhm_m2": 4.54, "conductance_per_fOhm_m2": 0.1875, "perfect_crystal's_ballistic_conductance_per_fOhm_m2": 1.25, "percent_of_channels_reflected": 85.1, "program's_estimate_of_the_k_sum's_error_in_the_conductance_percent": 1.6}, "PBEsol+SOC": {"specific_resistance_fOhm_m2": 5.45, "conductance_per_fOhm_m2": 0.1594, "perfect_crystal's_ballistic_conductance_per_fOhm_m2": 1.21, "percent_of_channels_reflected": 86.8, "program's_estimate_of_the_k_sum's_error_in_the_conductance_percent": 1.9}}, "its_range_across_methods_as_percent_of_their_mean": 30.4, "resistivity_that_one_such_fault_across_a_line_every_10_nm_would_add_uOhm_cm": {"r²SCAN": 42.9, "PBEsol": 40.5, "LAK": 45.4, "PBEsol+SOC": 54.5}, "copper_by_the_same_methods": {"of": "the mean of six asymmetric high-angle grain boundaries", "specific_resistance_fOhm_m2": {"r²SCAN": 0.185, "PBEsol": 0.184, "LAK": 0.19}, "this_one's_over_that": {"r²SCAN": 23, "PBEsol": 22, "LAK": 24}}, "the_fault": {"about": "In r²SCAN, against the perfect crystal with as many atoms, so that the excess volume and the changes in pairs include the change of composition. An atom is disturbed if its dozen or so nearest neighbours lie, as a root mean square, over 0.26 Å from their places on either side, where one of the wrong element counts as missing.", "repeat's_area_A2": 9.0, "excess_volume_A3_per_A2": 0.21, "disturbed_atoms_per_nm2": 44.5, "thickness_of_their_layer_A": 4.9, "change_in_pairs_within_2.8_A_per_nm2": {"Al–Al": 0.0, "Al–Os": -44.5, "Os–Os": 44.5}, "shortest_distances_A": {"Al–Al": {"here": 2.91, "in_the_bulk": 3.0}, "Al–Os": {"here": 2.54, "in_the_bulk": 2.6}, "Os–Os": {"here": 2.65, "in_the_bulk": 3.0}}, "roomiest_hole's_distance_to_its_atoms_A": {"here": 1.74, "in_the_bulk": 1.68}}, "structure": {"repeat_in_the_plane_A": [[2.9976, 0.0, 0.0], [0.0, 2.9976, 0.0]], "lower_crystal": {"fills_the_heights_below_A": -0.749, "vectors_A": [[-2.9976, 0.0, 0.0], [0.0, -2.9976, 0.0], [0.0, 0.0, 2.9976]], "atoms_A": [["Al", 0.0, 0.0, 0.0], ["Os", -1.499, -1.499, 1.499]]}, "atoms_between_A": [["Al", 0.0, 0.0, 0.0], ["Os", 1.498, 1.499, 1.504], ["Al", -0.001, 0.0, 3.006], ["Os", 1.498, 1.499, 4.504], ["Al", -0.001, 0.001, 5.99], ["Os", 1.497, 1.5, 7.5], ["Al", -0.001, 0.001, 8.903], ["Os", 1.497, 1.5, 10.553], ["Os", -0.002, 0.001, 12.142], ["Al", 1.497, 1.5, 13.792], ["Os", -0.001, 0.001, 15.195], ["Al", 1.498, 1.499, 16.705], ["Os", -0.001, 0.0, 18.192], ["Al", 1.498, 1.499, 19.69], ["Os", 0.0, 0.0, 21.192], ["Al", 1.499, 1.498, 22.697]], "upper_crystal": {"fills_the_heights_above_A": 23.446, "vectors_A": [[-2.9976, 0.0, 0.0], [0.0, -2.9976, 0.0], [0.0, 0.0, 2.9976]], "atoms_A": [["Al", 1.499, 1.498, 22.697], ["Os", 0.0, 0.0, 24.195]]}}, "run_times": ["r²SCAN relaxation of the bulk, in our DFT code (2 atoms): 8 s on one H100.", "r²SCAN relaxation of the faulted cell, in our DFT code (30 atoms): 65 s on 16 vCPUs (AMD EPYC).", "r²SCAN single points of the grains' perfect crystals, in our DFT code, 2 runs (2 atoms): 23 to 106 s each on 16 vCPUs (AMD EPYC 9755, Intel Xeon).", "r²SCAN single point of the bicrystal, in our DFT code (30 atoms): 293 s on 32 vCPUs (AMD EPYC).", "PBEsol relaxation of the bulk, in our DFT code, 2 runs (1 to 2 atoms): 5 to 8 s each on 16 vCPUs (AMD EPYC, Intel Xeon).", "PBEsol single point of the bicrystal, in our DFT code (30 atoms): 330 s on 32 vCPUs (Intel Xeon).", "PBEsol single points of the grains' perfect crystals, in our DFT code (2 atoms): 126 s on 16 vCPUs (Intel Xeon).", "RPBE relaxation of the bulk, in our DFT code, 2 runs (1 to 2 atoms): 6 to 9 s each on 16 vCPUs (AMD EPYC, Intel Xeon).", "RPBE single point of the bicrystal, in our DFT code (30 atoms): 340 s on 32 vCPUs (Intel Xeon).", "RPBE single points of the grains' perfect crystals, in our DFT code (2 atoms): 63 s on 16 vCPUs (AMD EPYC 9755).", "r²SCAN relaxation of the bulk, in our DFT code (1 atoms): 6 s on 16 vCPUs (AMD EPYC).", "r²SCAN single point of elemental Al, in our DFT code (1 atoms): 21 s on 16 vCPUs (Intel Xeon).", "PBEsol single point of elemental Al, in our DFT code (1 atoms): 6 s on 16 vCPUs (AMD EPYC).", "RPBE single point of elemental Al, in our DFT code (1 atoms): 6 s on 16 vCPUs (AMD EPYC).", "r²SCAN transmission in our DFT code (36 atoms): 338 s on 32 vCPUs (AMD EPYC).", "PBEsol transmission in our DFT code (36 atoms): 413 s on 32 vCPUs (Intel Xeon).", "LAK transmission in our DFT code (36 atoms): 822 s on 32 vCPUs (Intel Xeon).", "PBEsol+SOC transmission in our DFT code (36 atoms): 2,961 s on 32 vCPUs (Intel Xeon)."]}